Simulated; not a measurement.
{"series": "AlBr2Cl* → AlBrCl* + Br*, on the clean faces of conductors", "what_changes": "the face", "about": "These values are gathered from the members' own records, and the series may have further members that aren't given here. A pair of members is compared in the methods that have both. The methods disagree on it if two put it in opposite orders, each by more than any stated margin, and it's otherwise too close to tell if one is within that margin. Signs are counted likewise. A percentage is null where the mean size is within the margin. Agreement between methods doesn't show that they're right.", "quantities": [{"quantity": "the reaction's energy, in eV", "methods_and_checks": ["Plane-wave PAW DFT. rev-vdW-DF2 made the structures and vibrations, from starts that learned potentials proposed, and r²SCAN+rVV10, optB88-vdW and RPBE are single points on those structures. optB88-vdW is close kin to rev-vdW-DF2, so their agreement shows little, and RPBE has no dispersion, so it binds large fragments too weakly. A star marks what is adsorbed. Each fragment is alone in its cell on a clean face, where a film that grows is crowded and rough. Energies are electronic, with no zero-point energy unless they say so. Against 9 binding energies of H, O and small molecules on Ru, Rh and Ir, derived from measurements, the mean absolute error was 0.33 eV (29% of the mean size) in rev-vdW-DF2, 0.49 (43%) in r²SCAN+rVV10, 0.33 (29%) in optB88-vdW and 0.29 (25%) in RPBE. In rev-vdW-DF2, all of them were too strong. RPBE's error is mostly that of NH₃ and two alkanes, which it binds too weakly or not at all. In rev-vdW-DF2, 7 differences between them of over 0.2 eV (0.61 on average) were 25% off, and 100% had the right sign. So rev-vdW-DF2 missed our pass mark (0.2 eV and 25%, with differences under 50% off and 85% right in sign). Trends between faces are barely tested. No measured case had a halogen, a precursor or a large ligand, or was on Mo or a compound. In all 26 whole reactions that were checked against tabulated enthalpies (of metal halides, carbonyls and RuO₄), all four methods put the way from the gaseous precursor to the film too far uphill, by a mean 1.6 to 1.9 eV a molecule (47% to 57% of the mean size). Their spread doesn't show this error, and how it's shared among the steps is unknown."], "members": [{"member": "Al₃Sc(111)", "rev-vdW-DF2": -0.21, "r²SCAN+rVV10": -0.23, "optB88-vdW": -0.19, "RPBE": -0.23}, {"member": "Al₃Ta(110)", "rev-vdW-DF2": 0.38, "r²SCAN+rVV10": 0.44, "optB88-vdW": 0.38, "RPBE": 0.26}, {"member": "Al₃Ti(110)", "rev-vdW-DF2": 0.1, "r²SCAN+rVV10": 0.12, "optB88-vdW": 0.12, "RPBE": 0.02}, {"member": "D0₂₃-ZrAl₃(110)", "rev-vdW-DF2": -0.09, "r²SCAN+rVV10": -0.08, "optB88-vdW": -0.07, "RPBE": -0.18}, {"member": "γ-TiAl(110)", "rev-vdW-DF2": 0.07, "r²SCAN+rVV10": 0.11, "optB88-vdW": 0.08, "RPBE": 0.01}], "agreement": {"margin": 0.05, "all methods but RPBE": {"on_each_member's_sign": {"agree": 5, "disagree": 0}, "on_each_pair's_order": {"agree": 9, "disagree": 0, "too_close_to_tell": 1}}, "all methods": {"on_each_member's_sign": {"agree": 3, "disagree": 0, "too_close_to_tell": 2}, "on_each_pair's_order": {"agree": 8, "disagree": 0, "too_close_to_tell": 2}}, "r²SCAN+rVV10 against rev-vdW-DF2": {"on_each_member's_sign": {"agree": 5, "disagree": 0}, "on_each_pair's_order": {"agree": 9, "disagree": 0, "too_close_to_tell": 1}, "mean_difference": 0.022, "mean_absolute_difference_as_percent_of_the_mean_size": 17.6, "mean_absolute_difference_in_changes_between_members_as_percent_of_their_mean_size": 13.9}, "optB88-vdW against rev-vdW-DF2": {"on_each_member's_sign": {"agree": 5, "disagree": 0}, "on_each_pair's_order": {"agree": 9, "disagree": 0, "too_close_to_tell": 1}, "mean_difference": 0.014, "mean_absolute_difference_as_percent_of_the_mean_size": 8.2, "mean_absolute_difference_in_changes_between_members_as_percent_of_their_mean_size": 3.6}, "RPBE against rev-vdW-DF2": {"on_each_member's_sign": {"agree": 3, "disagree": 0, "too_close_to_tell": 2}, "on_each_pair's_order": {"agree": 8, "disagree": 0, "too_close_to_tell": 2}, "mean_difference": -0.074, "mean_absolute_difference_as_percent_of_the_mean_size": 43.5, "mean_absolute_difference_in_changes_between_members_as_percent_of_their_mean_size": 16.8}}}, {"quantity": "the barrier, as the rise from the reactants to the highest of them, the top and the products, in eV", "methods_and_checks": ["Plane-wave PAW DFT. rev-vdW-DF2 made the structures and vibrations, from starts that learned potentials proposed, and r²SCAN+rVV10, optB88-vdW and RPBE are single points on those structures. optB88-vdW is close kin to rev-vdW-DF2, so their agreement shows little, and RPBE has no dispersion, so it binds large fragments too weakly. A star marks what is adsorbed. Each fragment is alone in its cell on a clean face, where a film that grows is crowded and rough. Energies are electronic, with no zero-point energy unless they say so. Against 15 barriers of small molecules on Ru, Rh, Ir and NiAl, derived from measurements (three are those of functionals that match molecular beams, one of them RPBE), the mean absolute error was 0.41 eV (46% of the mean size) in rev-vdW-DF2, 0.50 (55%) in r²SCAN+rVV10, 0.35 (39%) in optB88-vdW and 0.16 (18%) in RPBE. On average rev-vdW-DF2 put the 7 from the gas 0.56 eV (77%) too low, the 5 splittings on the surface 0.29 eV (31%) too low and the 3 recombinations 0.28 eV (22%) too high. In rev-vdW-DF2, 29 differences between them of over 0.2 eV (0.87 on average) were 58% off, and 86% had the right sign. So rev-vdW-DF2 missed our pass mark (0.2 eV and 25%, with differences under 50% off and 85% right in sign). RPBE met it. Trends between faces are barely tested. No measured case had a halogen, a precursor or a large ligand, or was on Mo or a silicide. In all 26 whole reactions that were checked against tabulated enthalpies (of metal halides, carbonyls and RuO₄), all four methods put the way from the gaseous precursor to the film too far uphill, by a mean 1.6 to 1.9 eV a molecule (47% to 57% of the mean size). Their spread doesn't show this error, and how it's shared among the steps is unknown."], "members": [{"member": "Al₃Sc(111)", "rev-vdW-DF2": 0.12, "r²SCAN+rVV10": 0.14, "optB88-vdW": 0.12, "RPBE": 0.15}, {"member": "Al₃Ta(110)", "rev-vdW-DF2": 0.45, "r²SCAN+rVV10": 0.51, "optB88-vdW": 0.42, "RPBE": 0.33}, {"member": "Al₃Ti(110)", "rev-vdW-DF2": 0.12, "r²SCAN+rVV10": 0.15, "optB88-vdW": 0.14, "RPBE": 0.14}, {"member": "D0₂₃-ZrAl₃(110)", "rev-vdW-DF2": 0.05, "r²SCAN+rVV10": 0.06, "optB88-vdW": 0.07, "RPBE": 0.05}, {"member": "γ-TiAl(110)", "rev-vdW-DF2": 0.11, "r²SCAN+rVV10": 0.15, "optB88-vdW": 0.12, "RPBE": 0.12}], "agreement": {"margin": 0.05, "all methods but RPBE": {"on_each_member's_sign": {"agree": 4, "disagree": 0, "too_close_to_tell": 1}, "on_each_pair's_order": {"agree": 5, "disagree": 0, "too_close_to_tell": 5}}, "all methods": {"on_each_member's_sign": {"agree": 4, "disagree": 0, "too_close_to_tell": 1}, "on_each_pair's_order": {"agree": 5, "disagree": 0, "too_close_to_tell": 5}}, "r²SCAN+rVV10 against rev-vdW-DF2": {"on_each_member's_sign": {"agree": 4, "disagree": 0, "too_close_to_tell": 1}, "on_each_pair's_order": {"agree": 7, "disagree": 0, "too_close_to_tell": 3}, "mean_difference": 0.032, "mean_absolute_difference_as_percent_of_the_mean_size": 18.8, "mean_absolute_difference_in_changes_between_members_as_percent_of_their_mean_size": 14.8}, "optB88-vdW against rev-vdW-DF2": {"on_each_member's_sign": {"agree": 4, "disagree": 0, "too_close_to_tell": 1}, "on_each_pair's_order": {"agree": 5, "disagree": 0, "too_close_to_tell": 5}, "mean_difference": 0.004, "mean_absolute_difference_as_percent_of_the_mean_size": 9.4, "mean_absolute_difference_in_changes_between_members_as_percent_of_their_mean_size": 14.8}, "RPBE against rev-vdW-DF2": {"on_each_member's_sign": {"agree": 4, "disagree": 0, "too_close_to_tell": 1}, "on_each_pair's_order": {"agree": 7, "disagree": 0, "too_close_to_tell": 3}, "mean_difference": -0.012, "mean_absolute_difference_as_percent_of_the_mean_size": 21.2, "mean_absolute_difference_in_changes_between_members_as_percent_of_their_mean_size": 39.5}}}]}